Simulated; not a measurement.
{"formula": "InSb", "space_group": "F-43m", "property": "a dopant's or impurity's charge states, levels and formation energy", "of": {"defect": "Cr on In's site"}, "series": ["Guests on In's site in InSb (F-43m)", "Cr on In's site in different crystals"], "results": {"r²SCAN+rVV10": {"method": {"name": "r²SCAN+rVV10 supercell at one k-point, searched from several starting structures in PBEsol, corrected for its size, and set against HSE06's band edges, with the energies of the states that are stable or nearly so from a larger supercell of 128 atoms at four k-points", "program": "VASP 6.6.1 for the supercells and the alignment of the band edges, and our DFT code for the host's permittivities, gap in HSE06 and competing phases, with our own scripts for the search, the relaxations and the size correction", "known_error": "As it's run here, against 45 measured levels of 3d metals on a site (19 in Si or Ge), this method was 0.21 eV off on average, or 17% of the gap (101% at worst), and mostly too high, where guessing mid-gap is 24% off. Any that it didn't find in the gap (8) count as at its edge. That missed our pass mark, since it often mistook the change from one guest to another. As it's run here, 30 levels of 3d metals were 0.19 eV from measured ones on average, or 22% of their mean depth, and mostly too high. Any that it didn't find in the gap (1) count as at its edge. For impurities of all sorts it missed our pass mark in Ge, since it lacked over a fifth of the levels and it often mistook the change from one guest to another: 29 levels were 24% of the gap off on average, and mostly too high. The tests of the method as it's run here weren't blind: the calculation, and our rules for which values count, were refined after results on those cases had been seen, though nothing was fitted to them. With earlier builds and no larger supercell, a blind test passed our mark on 28 levels of Ti to Cu, nearly all in tetrahedral semiconductors, whose depths were 0.18 eV from measured ones on average (21% of the mean depth), though both in gaps of over 3.5 eV were 0.8 eV too high. Formation energies were checked only for 8 interstitial 3d metals in Si, and were 0.43 eV (16%) from measured ones on average, and mostly too low.", "formation_energies": "They are VASP's, all raised by 0.01 eV, which is our DFT code's difference from it on single points at a charge of 0, each with its own elements. That is because VASP's PAW files here are lighter."}, "values": {"host_band_gap_in_HSE06_eV": 0.36, "stable_charges": [0], "further_charges_may_be_stable": true, "transition_levels": [], "formation_energy_with_fermi_level_at_valence_band_top_eV": {"0": 1.42, "-1": 1.87, "-2": 2.87}, "formation_energy_with_fermi_level_in_mid_gap_eV": 1.42, "growth_for_these_energies": {"favours_the_defect": "most", "chemical_potentials_from_elements_at_0_K_eV": {"Cr": -0.3, "In": -0.41}, "in_equilibrium_with": ["solid CrSb from the Materials Project"]}, "unpaired_electrons": {"0": 3}}, "bader_charges": {"method": "Bader's partition of r²SCAN+rVV10's density in our DFT code, on VASP's structures and spins, in units of e. They are usually much smaller than formal charges.", "by_the_cell's_charge": {"0": {"guest": 0.78, "atom_that_it_replaces": 0.53, "nearest_neighbours": [{"element": "Sb", "count": 4, "mean_charge": -0.59, "in_the_perfect_crystal": -0.53}]}}}, "second_code": {"method": "Our DFT code repeated the stable states in r²SCAN+rVV10 as single points on VASP's structures and spins, with its own PAW files and its own energies of the elements. It then searched each for a lower electronic state, with the spin free and the atoms held. The structures, the band edges, any change in a larger supercell and any hydrogen-like estimate are taken from the first calculation, so those aren't checked.", "formation_energy_from_the_elements_in_mid_gap": {"VASP_eV": 1.52, "dft_eV": 1.53, "difference_as_percent": 0.7}, "search_by_charge": {"0": "It found no state more than 0.05 eV lower."}}}, "HSE06": {"method": {"name": "HSE06 supercell at one k-point, with the atoms relaxed from where r²SCAN+rVV10 left them after a search in PBEsol, and corrected for its size, with r²SCAN+rVV10's changes of energy in a larger supercell of 128 atoms at four k-points", "program": "Our DFT code, after the semilocal runs in VASP 6.6.1, with our own scripts for the search, the relaxations and the size correction", "known_error": "As it's run here, against 45 measured levels of 3d metals on a site (19 in Si or Ge), this method was 0.18 eV off on average, or 16% of the gap (101% at worst), where guessing mid-gap is 24% off. Any that it didn't find in the gap (7) count as at its edge. That missed our pass mark, since it often mistook the change from one guest to another. As it's run here, 30 levels of 3d metals were 0.18 eV from measured ones on average, or 21% of their mean depth. Any that it didn't find in the gap (5) count as at its edge. For impurities of all sorts it missed our pass mark in Ge, since it lacked over a fifth of the levels and it often mistook the change from one guest to another: 30 levels were 24% of the gap off on average, and mostly too high. The tests of the method as it's run here weren't blind: the calculation, and our rules for which values count, were refined after results on those cases had been seen, though nothing was fitted to them."}, "values": {"host_band_gap_eV": 0.36, "stable_charges": [0, -1], "transition_levels": [{"charges": "0/-1", "above_valence_band_eV": 0.23, "below_conduction_band_eV": 0.13}]}}, "DD-RSH-CAM": {"method": {"name": "DD-RSH-CAM supercell at one k-point, with the atoms relaxed from where r²SCAN+rVV10 left them after a search in PBEsol, and corrected for its size, with r²SCAN+rVV10's changes of energy in a larger supercell of 128 atoms at four k-points", "program": "Our DFT code, after the semilocal runs in VASP 6.6.1, with our own scripts for the search, the relaxations and the size correction", "known_error": "As it's run here, against 42 measured levels of 3d metals on a site (19 in Si or Ge), this method was 0.23 eV off on average, or 19% of the gap (89% at worst), where guessing mid-gap is 24% off. Any that it didn't find in the gap (7) count as at its edge. That missed our pass mark, since it often mistook the change from one guest to another. It gave no value for 3 more. As it's run here, 27 levels of 3d metals were 0.44 eV from measured ones on average, or 51% of their mean depth. We count that as a miss. Any that it didn't find in the gap (7) count as at its edge. It gave no value for 3 more, which may be the harder ones. For impurities of all sorts it missed our pass mark in Ge, since it lacked over a fifth of the levels and it often mistook the change from one guest to another: 30 levels were 23% of the gap off on average, and mostly too high. The tests of the method as it's run here weren't blind: the calculation, and our rules for which values count, were refined after results on those cases had been seen, though nothing was fitted to them."}, "values": {"host_band_gap_eV": 0.44, "stable_charges": [0, -1], "transition_levels": [{"charges": "0/-1", "above_valence_band_eV": 0.17, "below_conduction_band_eV": 0.26, "doubt": "Its hole may be widely spread, which in so small a cell makes it too deep"}]}}}, "formation_energy_from_the_elements_in_mid_gap": {"about": "The guest comes from its element at 0 K, and any atom that it replaces returns to its own, so no compound limits their chemical potentials. The Fermi level is in the middle of HSE06's gap, and each method has its own lowest charge there. The elements have r²SCAN's structures and magnetic orders in each method, but for weak moments and moves worth under 0.05 eV, and any change that r²SCAN found in a larger supercell is added in each. Unless it's noted otherwise, the r²SCAN and rev-vdW-DF2 values are VASP's, shifted by our DFT code's difference from it on single points in r²SCAN. The HSE06 value comes from the same code and supercells as its levels, with no dispersion forces. The rev-vdW-DF2 value comes from single points in VASP on r²SCAN's structures and spins, at each charge within 0.5 eV of the lowest in r²SCAN. HSE06's and rev-vdW-DF2's formation energies haven't been checked against measurements. HSE06's value rests on elemental Cr, and a hybrid is poorly suited to a magnetic metal.", "r²SCAN+rVV10": {"program": "VASP, shifted towards our DFT code", "charge": 0, "energy_eV": 1.53}, "HSE06": {"program": "our DFT code", "charge": 0, "energy_eV": 1.37, "by_charge_with_fermi_level_at_valence_band_top_eV": {"0": 1.37, "−1": 1.6}}, "rev-vdW-DF2": {"program": "VASP, shifted towards our DFT code", "charge": 0, "energy_eV": 1.59}, "agreement": {"on_the_sign": "they agree", "spread_eV": 0.22, "spread_as_percent_of_the_mean_size": 15}}, "explaining_quantities": {"about": "These are for the first supercell, and the charges that came out stable, except those whose energy is only an estimate. Each functional relaxes from the last one's structure, and stops once it's predicted to gain under 8 meV more (16 in r²SCAN, after its first step), so distances may be a few hundredths of an Å off its own minimum, or still the last one's. One k-point can split bonds that should be equal, by as much as 6% for a soft centre in a narrow gap, and so a splitting of that size doesn't show a real distortion. A guest's move off its site may be false too. Orbitals are Kohn–Sham ones at the supercell's one k-point, which misses the band edges, and count from that functional's own valence-band top with no correction for the cell's charge, so they aren't transition levels. The nearest atoms needn't all be bonded.", "host_band_edges_on_r²SCAN+rVV10's_structure_with_the_mean_potentials_aligned": {"r²SCAN+rVV10": {"valence_band_top_eV": 0.0, "conduction_band_bottom_eV": 0.11}, "HSE06": {"valence_band_top_eV": -0.2, "conduction_band_bottom_eV": 0.16}}, "host_static_permittivity_in_HSE06_principal_values": [16.0, 16.0, 16.0], "r²SCAN+rVV10": {"moments_and_shares": "within VASP's atomic spheres", "nearest_atoms_of_the_replaced_atom_Å": {"Sb": [2.82, 2.82, 2.82, 2.82]}, "by_charge": {"0": {"nearest_atoms_Å": {"Sb": [2.67, 2.67, 2.69, 2.69]}, "guest_off_its_site_Å": 0.01, "largest_move_of_a_host_atom_Å": 0.18, "the_cell's_moment_μB": 3, "moment_on_the_guest_μB": 3.26, "highest_filled_orbital": {"eV": -0.14, "percent_on_the_guest": 2}, "lowest_empty_orbital": {"eV": 0.17, "percent_on_the_guest": 48}}}}, "HSE06": {"moments_and_shares": "Hirshfeld's and Voronoi's, in our DFT code", "nearest_atoms_of_the_replaced_atom_Å": {"Sb": [2.82, 2.82, 2.82, 2.82]}, "by_charge": {"0": {"nearest_atoms_Å": {"Sb": [2.7, 2.7, 2.72, 2.73]}, "guest_off_its_site_Å": 0.01, "largest_move_of_a_host_atom_Å": 0.16, "the_cell's_moment_μB": 3, "moment_on_the_guest_μB": 3.77, "highest_filled_orbital": {"eV": -0.19, "percent_on_the_guest": 2}, "lowest_empty_orbital": {"eV": 0.5, "percent_on_the_guest": 24}}, "-1": {"nearest_atoms_Å": {"Sb": [2.71, 2.71, 2.72, 2.72]}, "guest_off_its_site_Å": 0.04, "largest_move_of_a_host_atom_Å": 0.14, "the_cell's_moment_μB": 4, "moment_on_the_guest_μB": 3.92, "highest_filled_orbital": {"eV": -0.17, "percent_on_the_guest": 2}, "lowest_empty_orbital": {"eV": 1.02, "percent_on_the_guest": 47}}}}, "DD-RSH-CAM": {"moments_and_shares": "Hirshfeld's and Voronoi's, in our DFT code", "nearest_atoms_of_the_replaced_atom_Å": {"Sb": [2.82, 2.82, 2.82, 2.82]}, "by_charge": {"0": {"nearest_atoms_Å": {"Sb": [2.72, 2.73, 2.76, 2.76]}, "guest_off_its_site_Å": 0.01, "largest_move_of_a_host_atom_Å": 0.14, "the_cell's_moment_μB": 3, "moment_on_the_guest_μB": 3.83, "highest_filled_orbital": {"eV": -0.15, "percent_on_the_guest": 1}, "lowest_empty_orbital": {"eV": 0.32, "percent_on_the_guest": 7}}, "-1": {"nearest_atoms_Å": {"Sb": [2.73, 2.73, 2.75, 2.75]}, "guest_off_its_site_Å": 0.05, "largest_move_of_a_host_atom_Å": 0.11, "the_cell's_moment_μB": 4, "moment_on_the_guest_μB": 3.9, "highest_filled_orbital": {"eV": -0.15, "percent_on_the_guest": 2}, "lowest_empty_orbital": {"eV": 1.54, "percent_on_the_guest": 55}}}}}, "structure": {"host": {"relaxed_in": "r²SCAN+rVV10", "relaxed_by": "our DFT code", "cell": {"a": 6.521}, "sites": [["In", "4a", 0, 0, 0], ["Sb", "4c", 0.25, 0.25, 0.25]], "starting_structure": "a measured one from the Crystallography Open Database"}, "defect_in_r²SCAN+rVV10": {"supercell_vectors_Å": [[9.781, 0.0, -9.781], [0.0, 9.781, -9.781], [9.781, 9.781, 0.0]], "the_16_nearest_atoms_from_the_guest_by_charge_Å": {"0": [["Sb", -1.57, 1.48, -1.57], ["Sb", 1.56, 1.49, 1.58], ["Sb", 1.56, -1.53, -1.57], ["Sb", -1.57, -1.53, 1.57], ["In", -0.02, 3.22, -3.23], ["In", -3.23, 3.22, -0.01], ["In", 3.23, 3.22, 0.04], ["In", 3.25, -3.21, -0.01], ["In", -3.25, -3.21, 0.02], ["In", -0.02, -3.21, 3.26], ["In", 0.02, -3.22, -3.25], ["In", 0.03, 3.22, 3.24], ["In", 3.26, 0.03, -3.25], ["In", -3.26, 0.03, 3.27], ["In", 3.27, 0.04, 3.28], ["In", -3.28, 0.03, -3.27]]}}}, "notes": {"on all the methods": ["Charges from +3 to −3 were calculated, in a supercell of 54 atoms whose images lie 13.8 Å apart. There, at one mean-value k-point, away from Γ, VASP relaxed 64 defect structures with PBEsol, and then, with r²SCAN+rVV10, the best at each charge that the defect held. A relaxation stops, often at its first step in the second functional, once it is predicted to gain under 4 meV more in the first or 8 meV in the second (16 after its first step), and that gain is counted. One that runs out of steps may have up to 50 meV left. The size correction (after Kumagai and Oba) uses a static permittivity of 16.0, from our DFT code's perturbation theory with HSE06. That permittivity may not be converged. Of the structures in PBEsol, 28 began from random distortions, at charges of +1, 0 and −1, and one of these came to no usable end. Where PBEsol left other forms near the best there, the lowest few were relaxed in r²SCAN+rVV10 too. That stage found no clearly lower state that is counted.", "Only the nearest neighbours are listed, so longer bonds may be left out.", "Every value leaves out spin–orbit coupling.", "The host was relaxed with its symmetry kept. On a coarser k-mesh that both codes took, VASP's gap with the supercell's PAW files differs from our DFT code's in HSE06 by +0.021 eV (+5.8%), and in DD-RSH-CAM by +0.098 eV (+22.5%). The conduction-band bottom is set by our DFT code's gap, so depths below it from VASP's cells would change by as much against VASP's own.", "DD-RSH-CAM's share of exact exchange comes from the electronic permittivity in HSE06, since r²SCAN nearly closes the gap, and wasn't made self-consistent. Fitted to the screening in the random-phase approximation on r²SCAN's bands, its inverse range is 1.12 Å⁻¹.", "Spin–orbit coupling closes the host's gap in r²SCAN, or nearly does, and may invert its bands, so that gap's change may understate how far the edges move.", "The search can still miss a lower structure. In 91 settled defects of a random sample, twelve further random starting structures at each charge that they held lowered the least energy at some Fermi level by over 0.1 eV in 11, in r²SCAN's first supercell. The median of those falls was 0.4 eV (17% of the gap), and the largest 1.9 eV. Counting unstable charges too, 27 of 424 states fell by over 0.1 eV. This record's values include no such further random structures.", "To scale any error here, 0.1 eV is 28% of this crystal's gap in HSE06. The tests and other runs of ours that the methods' notes cite mostly used earlier builds of the programs."], "on r²SCAN+rVV10": ["Aligned by the mean electrostatic potential, HSE06's valence-band top lies 0.20 eV below r²SCAN+rVV10's, and its conduction-band bottom 0.05 eV above r²SCAN+rVV10's, whose gap is 0.11 eV with the supercell's settings. Spin–orbit coupling is left out, and may narrow that gap by up to a few tenths of an eV. Unless it is said below, a deep level stays put while those edges move, so its depth changes by that edge's shift.", "With r²SCAN+rVV10, VASP also relaxed the states that are stable or nearly so in a larger supercell, of 128 atoms whose images lie 18.4 Å apart, and corrected them likewise. That changed their energies by +0.09 eV at 0 and +0.13 eV at −1. In that cell they and the perfect crystal were last relaxed with four k-points in place of one, which by itself changed their energies by up to 0.06 eV. The results include those changes, while the structures are the first cell's. Any other charge takes the change of the nearest one that was repeated. Counting from the valence-band top, the first cell alone gave no level in the gap.", "The defect is neutral at every Fermi level, with no level in the gap. No positive state was found to be stable in the gap (though the crossing (+1/0) lies only 0.32 eV inside the valence band). No negative state was found to be stable in the gap (though the crossing (0/−1) lies only 0.08 eV inside the conduction band).", "At a charge of 0, with three unpaired electrons and 83% of the atoms' spin on one Cr, it has 4 Sb at 2.68 Å, where In had 4 Sb at 2.82 Å.", "Where Cr has a partly filled d or f shell, its levels are less sure, since r²SCAN misplaces such a shell. At a charge of +1 a state with four unpaired electrons lay lowest in PBEsol, but had some of its charge in a band. So the one that was kept, with two unpaired electrons, may be an excited state, and that charge more stable than it seems.", "No formation energy is given at a charge of +3, where the spin that lay lowest in PBEsol had some of its charge in a band, so that the one that was kept may be an excited state.", "At a charge of +1, where it isn't stable, the last carriers may be the band's own, which only so small a cell holds near the defect.", "The chemical potentials rest on energies at 0 K in r²SCAN+rVV10, by our DFT code, of the elements, the host and any competing phases, each relaxed within its symmetry and searched for lower magnetic states in small cells. Those phases were picked from lists of known and predicted crystals by earlier calculations and learned potentials' estimates, so one may have been missed. Unmeasured cells that seem to be only the host with a little of the guest weren't counted.", "The formation energy depends only on the difference between the two chemical potentials, and other pairs may give the same."], "on HSE06": ["Our DFT code then relaxed the perfect cell and seven of the defect's structures in HSE06, on the same lattice but without dispersion forces. The perfect cell's atoms hardly moved. The valence-band top is the perfect cell's highest level, moved by HSE06's step from its k-point to the true top, and the gap of 0.4 eV is HSE06's by our DFT code. Spin–orbit coupling is left out, and may narrow that gap by up to a few tenths of an eV.", "At each structure's end our DFT code searched for a lower electronic state, with the net spin free. The atoms were held in that search, so it can miss a state that is lower only once they have moved. At a charge of +1 it found a state 0.03 eV lower, with a net moment of 4.0 μB, which isn't counted, since a carrier is in a band or a wide orbital there, which gains too much by exchange with itself in so small a cell.", "With r²SCAN+rVV10, VASP also relaxed the states that are stable or nearly so in a larger supercell, of 128 atoms whose images lie 18.4 Å apart, and corrected them likewise. That changed their energies by +0.09 eV at 0 and +0.13 eV at −1. In that cell they and the perfect crystal were last relaxed with four k-points in place of one, which by itself changed their energies by up to 0.06 eV. HSE06 wasn't run in that cell, and its energies at those charges are given the same changes. Any other charge takes the change of the nearest one that was repeated.", "As the Fermi level rises through the gap, the defect's charge goes from 0 to −1. (0/−1) lies 0.23 eV above the valence-band top and 0.13 eV below the conduction-band bottom. No positive state was found to be stable in the gap (though the crossing (+1/0) lies only 0.34 eV inside the valence band).", "Counting from the valence-band top, the study from r²SCAN+rVV10's energies, in the same gap, has no level in the gap.", "At a charge of 0, with three unpaired electrons and 82% of the atoms' spin on one Cr, it has 4 Sb at 2.70 to 2.73 Å, where In had 4 Sb at 2.82 Å. At a charge of −1, with four unpaired electrons and 92% of the atoms' spin on one Cr, it has 4 Sb at 2.72 Å, where In had 4 Sb at 2.82 Å.", "In HSE06 some of the charge is in a band at a charge of +3, so that state is left out.", "The defect's own relaxation in HSE06 gained 0.03 eV at +1, 0.02 eV at 0, 0.02 eV at −1 and 0.01 eV at −2.", "Where Cr has a partly filled d or f shell, its levels are less sure, since its starting structures and spins come from semilocal functionals, and a hybrid too can misplace such a shell."], "on DD-RSH-CAM": ["Our DFT code then relaxed the perfect cell and seven of the defect's structures in DD-RSH-CAM, on the same lattice but without dispersion forces. The perfect cell's atoms hardly moved. The valence-band top is the perfect cell's highest level, moved by DD-RSH-CAM's step from its k-point to the true top, and the gap of 0.4 eV is DD-RSH-CAM's by our DFT code. Spin–orbit coupling is left out, and may narrow that gap by up to a few tenths of an eV. DD-RSH-CAM's share of exact exchange falls from 100% at short range to 7% at long range, which is the inverse of the crystal's electronic permittivity, and is half way between at 0.4 Å.", "A carrier is widely spread in the hybrid. In so small a cell such a hole's exchange with itself and the size correction tend to make its level too deep, and it may really be shallow.", "At each structure's end our DFT code searched for a lower electronic state, with the net spin free. The atoms were held in that search, so it can miss a state that is lower only once they have moved. At a charge of +1 it found a state 0.19 eV lower, with a net moment of 4.0 μB, which isn't counted, since a carrier is in a band or a wide orbital there, which gains too much by exchange with itself in so small a cell.", "With r²SCAN+rVV10, VASP also relaxed the states that are stable or nearly so in a larger supercell, of 128 atoms whose images lie 18.4 Å apart, and corrected them likewise. That changed their energies by +0.09 eV at 0 and +0.13 eV at −1. In that cell they and the perfect crystal were last relaxed with four k-points in place of one, which by itself changed their energies by up to 0.06 eV. DD-RSH-CAM wasn't run in that cell, and its energies at those charges are given the same changes. Any other charge takes the change of the nearest one that was repeated.", "As the Fermi level rises through the gap, the defect's charge goes from 0 to −1. (0/−1) lies 0.17 eV above the valence-band top and 0.26 eV below the conduction-band bottom. No positive state was found to be stable in the gap (though the crossing (+1/0) lies only 0.37 eV inside the valence band).", "Counting from the valence-band top, the study from r²SCAN+rVV10's energies, in HSE06's gap of 0.4 eV, has no level in the gap.", "At a charge of 0, with three unpaired electrons and 82% of the atoms' spin on one Cr, it has 4 Sb at 2.72 to 2.76 Å, where In had 4 Sb at 2.82 Å. At a charge of −1, with four unpaired electrons and 95% of the atoms' spin on one Cr, it has 4 Sb at 2.74 Å, where In had 4 Sb at 2.82 Å.", "In DD-RSH-CAM some of the charge is in a band at a charge of +3, so that state is left out.", "The defect's own relaxation in DD-RSH-CAM gained 0.11 eV at +1, 0.08 eV at 0, 0.06 eV at −1 and 0.02 eV at −2. At a charge of 0 a carrier has a wide orbital, which in so small a cell gains up to 0.11 eV too much by exchange with itself, so it may be bound that much less.", "The following capture's numbers are only for information, and aren't settled, since a carrier has a wide orbital, which so small a cell confines. At a charge of 0 the defect can capture an electron from the conduction-band bottom, which frees 0.26 eV. The atoms then move, by 3.8 amu^½ Å in mass-weighted distance, and give 0.11 eV to phonons, so the emission peaks at 0.16 eV. By the forces that set off that motion, the phonons' mean energy is 15 meV, and so the Huang–Rhys factor is 7.3. That makes the band 0.09 eV wide at half its height in the cold, and 0.18 eV at 300 K. The two states' parabolas cross 0.06 eV up, which is the classical barrier to capture without light. Any error in DD-RSH-CAM's gap passes into these energies.", "Where Cr has a partly filled d or f shell, its levels are less sure, since its starting structures and spins come from semilocal functionals, and a hybrid too can misplace such a shell."]}, "run_times": ["HSE06 single point, with a search for lower states, in our DFT code (54 atoms): 318 s on 8 vCPUs (AMD EPYC).", "HSE06 relaxation, with a search for lower states, in our DFT code, 8 runs (54 atoms): 231 to 3,061 s each on 8 vCPUs (AMD EPYC, Intel Xeon).", "HSE06 band edges of the host in our DFT code (2 atoms): 9 s on 16 vCPUs (Intel Xeon).", "DD-RSH-CAM single point, with a search for lower states, in our DFT code, 2 runs (54 atoms): 512 to 4,880 s each on 8 vCPUs (AMD EPYC, Intel Xeon).", "DD-RSH-CAM relaxation, with a search for lower states, in our DFT code, 8 runs (54 atoms): 279 to 12,457 s each on 8 vCPUs (AMD EPYC, Intel Xeon).", "DD-RSH-CAM band edges of the host in our DFT code (2 atoms): 11 s on 16 vCPUs (Intel Xeon).", "HSE06 single point of a reference in our DFT code, 2 runs (1 to 2 atoms): 20 to 29 s each on 8 vCPUs (AMD EPYC).", "r²SCAN+rVV10 single point, with a search for lower states, in our DFT code, 2 runs (54 atoms): 110 to 445 s each on 8 vCPUs (AMD EPYC, Intel Xeon).", "r²SCAN+rVV10 single point of a reference in our DFT code, 2 runs (1 to 2 atoms): 4 to 6 s each on 8 vCPUs (AMD EPYC)."]}